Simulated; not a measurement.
{"formula": "TlAlCl4", "space_group": "Pnma", "property": "electric field gradients and quadrupole couplings", "method": {"name": "r²SCAN+rVV10", "program": "dft", "known_error": "In our tests on 74 crystals, 83 quadrupole couplings of various elements lay typically 10% from the measured ones, and within 25% four times in five, though small ones can be far off."}, "notes": ["The gradients are for atoms at rest. Vzz is the tensor's principal value of largest size. A coupling is the size of eQVzz/h, for the isotope's tabulated quadrupole moment Q (Stone, IAEA, INDC(NDS)-0833, 2021). A site's number counts its element's sites in the structure's order.", "Spin–orbit coupling is left out, which can move the gradients at and beside Tl. In our tests it moved some heavy elements' by next to nothing, and Bi's in Bi₂Se₃ by over half.", "We haven't compared a gradient at Tl with measurement, so the known error doesn't cover it.", "The remaining notes are on the crystal's structure and ground state.", "Without spin–orbit coupling, the gap in r²SCAN+rVV10 of a halide of Tl or Pb is typically about 10% too narrow.", "With spin–orbit coupling a gap in r²SCAN+rVV10 is usually too narrow, so it needn't be nearer the real one than the gap without."], "structure": {"cell": {"a": 10.573, "b": 6.932, "c": 9.211}, "sites": [["Tl", "4c", 0.1912, 0.25, 0.2069], ["Al", "4c", 0.0665, 0.25, 0.6878], ["Cl", "4c", 0.2368, 0.25, 0.5617], ["Cl", "4c", 0.3998, 0.25, 0.9435], ["Cl", "8d", 0.0689, 0.0009, 0.826]], "relaxed_in": "r²SCAN+rVV10", "starting_structure": "a calculated one from the Materials Project"}, "values": {"sites": {"Tl": {"Vzz_1e21_V_per_m2": -6.97, "asymmetry": 0.19}, "Al": {"Vzz_1e21_V_per_m2": -0.28, "asymmetry": 0.35, "isotope": "27Al", "quadrupole_coupling_size_MHz": 0.997, "highest_NQR_line_MHz": 0.292}, "Cl1": {"Vzz_1e21_V_per_m2": 10.3, "asymmetry": 0.15, "Vzz_axis": "towards a neighbouring Al", "isotope": "35Cl", "quadrupole_coupling_size_MHz": 20.4, "highest_NQR_line_MHz": 10.2}, "Cl2": {"Vzz_1e21_V_per_m2": 12.3, "asymmetry": 0.0, "Vzz_axis": "towards a neighbouring Al", "isotope": "35Cl", "quadrupole_coupling_size_MHz": 24.3, "highest_NQR_line_MHz": 12.1}, "Cl3": {"Vzz_1e21_V_per_m2": 10.0, "asymmetry": 0.21, "Vzz_axis": "towards a neighbouring Al", "isotope": "35Cl", "quadrupole_coupling_size_MHz": 19.8, "highest_NQR_line_MHz": 9.98}}}, "ground_state": {"method": "r²SCAN+rVV10", "program": "dft", "energy_above_hull_meV_per_atom": 0, "magnetic_order": "none"}, "notes_on_the_results": {"notes": ["By Löwdin's projections, Cl1's p orbital along the axis of Vzz holds 1.69 electrons, and the two across it 1.88 each on average; Cl2's p orbital along the axis of Vzz holds 1.68 electrons, and the two across it 1.90 each on average; Cl3's p orbital along the axis of Vzz holds 1.69 electrons, and the two across it 1.87 each on average. These counts move charge from anions to cations, so they compare only between sites with like neighbours, and to about 0.03 electron. In our tests such counts followed large changes of a gradient, but not always those of about 10%."]}, "run_times": {"this_property": ["r²SCAN+rVV10 single point with electric field gradients (24 atoms, 60 k-points): 18 s on 16 vCPUs (AMD EPYC).", "r²SCAN+rVV10 single point (24 atoms, 60 k-points): 20 s on 16 vCPUs (AMD EPYC).", "Together these used 10 vCPU-minutes."]}}